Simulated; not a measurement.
{"formula": "Ba2LaNbO6", "space_group": "Pn-3", "property": "lattice thermal conductivity", "of": {"temperature_K": 300}, "method": {"name": "harmonic phonons by finite displacements in r²SCAN", "program": "Our DFT code for the forces and phonopy 4.13 for the interpolation, with our own scripts for the force constants and sums", "known_error": "In our tests of r²SCAN, 11 of 136 crystals with a measured structure had an imaginary mode, and in 7 crystals whose lowest mode was at 20i to 73i cm⁻¹, VASP's lay within 9 cm⁻¹ of it."}, "notes": ["The remaining notes are on the crystal's structure and ground state.", "In a wide-gap oxide of Ti, V, Nb, Ta, Mo or W, the gap in r²SCAN is typically 0 to 15% below the measured edge of absorption, by our tests."], "caution": "Some of these results are doubtful; see the notes after them.", "values": {"conductivity_W_per_m_K": null}, "structure": {"origin_choice": 2, "cell": {"a": 8.67}, "sites": [["Ba", "2a", 0.25, 0.25, 0.25], ["Ba", "6d", 0.25, 0.75, 0.75], ["La", "4b", 0, 0, 0], ["Nb", "4c", 0.5, 0.5, 0.5], ["O", "24h", 0.0238, 0.527, 0.772]], "relaxed_in": "r²SCAN", "starting_structure": "a calculated one from the Materials Project"}, "ground_state": {"method": "r²SCAN", "program": "our DFT code", "energy_above_hull_meV_per_atom": 12, "magnetic_order": "none"}, "notes_on_the_results": {"notes": ["No conductivity was calculated, since the Boltzmann equation needs every phonon to be real.", "There are imaginary modes at 4 of the 4 wavevectors that were calculated. The lowest calculated mode is 73i cm⁻¹ at Γ. It has 83% of its kinetic energy on O and 17% on Ba. O moves furthest. So the crystal would distort at 0 K, unless zero-point motion prevents it. Heat can make such a structure stable, which harmonic phonons can't show.", "The remaining notes are on the crystal's structure and ground state.", "The crystal lies 12 meV per atom above another structure of this formula, a measured one (COD 1528503) in space group C2/m."]}, "run_times": {"this_property": ["Our DFT code, r²SCAN single point (40 atoms, 16 k-points): 28 s on 4 vCPUs (Intel Xeon).", "Our DFT code, r²SCAN single point, 51 runs: from 14 s (40 atoms, 16 k-points) to 63 s (80 atoms, 8 k-points) on 16 vCPUs, summing to 32 min.", "Our DFT code, r²SCAN DFPT permittivity and Born charges with their ground state (40 atoms, 3×3×3 k-mesh, further k-points of its own for the field's response): 34 s on 16 vCPUs (Intel Xeon).", "phonopy, phonon spectrum and thermal properties from given force constants (40 atoms): 12 s on 4 vCPUs (Intel Xeon).", "phonopy, phonon density of states from given force constants (40 atoms): 4 s on 4 vCPUs (Intel Xeon).", "Together these used 8.6 vCPU-hours."]}}